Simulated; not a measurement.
{"material": "Pb(111) on CoSi(110) (FeSi structure)", "family": "metal films on silicides and a germanide", "design": {"metal": "Pb(111)", "substrate": "CoSi(110)"}, "interface": "Pb(111) on CoSi(110) (FeSi structure)", "metal_structure": "fcc", "model": "A clean film on a clean face, at 0 K. It is strained to a common cell with at least six of its atoms to a layer, and never to a smaller one or a multiple of that, even where the two lattices match, so it usually meets the face at many different sites. The work of adhesion is the work to part them, or twice the metal's surface energy if that is less. The contact angle follows from it by the Young–Dupré equation.", "method": "r²SCAN+rVV10 with PAW at 450 eV, in the DFT code. The learned potential PET-MAD searched for the face's reconstruction and the film's placing, and DFT relaxed the lowest that it found, with the ceramic's lower half held and the film's outer layers rigid. There is no dipole correction. Each material's crystal and surface energy, and an insulator's band edges, were calculated once beforehand, and aren't among this design's timed runs.", "check_against_measurements": {"summary": "No measurement of wetting was found for these crystals, so the values are unchecked. On insulating oxides and halides, the same method's changes were 0.73 J/m² off, against 0.84 for predicting none.", "properties": {}}, "work_of_adhesion_J_per_m2": 0.93, "work_to_part_J_per_m2": 1.27, "work_to_part_before_sides_relax_J_per_m2": 1.64, "work_to_part_by_PET_MAD_J_per_m2": 1.04, "given_back_as_sides_relax_J_per_m2": {"film": 0.33, "ceramic": 0.04}, "contact_angle_degrees": 0, "metal_surface_energy_J_per_m2": 0.47, "ceramic_surface_energy_mean_of_both_faces_J_per_m2": 2.45, "first_layer_above_highest_ceramic_atom_angstrom": 1.85, "first_layer_to_nearest_ceramic_atom": {"Pb–Si": {"least_angstrom": 2.81, "mean_angstrom": 2.91, "film_atoms": 10, "film_atoms_near_the_least": 10, "near_means_within_angstrom": 0.35}, "Pb–Co": {"least_angstrom": 2.71, "mean_angstrom": 3.05, "film_atoms": 10, "film_atoms_near_the_least": 6, "near_means_within_angstrom": 0.35}}, "in_the_top_angstrom_of_a_cell_of_the_bare_face": "2 Si and 1 Co", "area_angstrom2": 108.3, "film_principal_strains": [0.0199, -0.0007], "angle_as_laid_between_film_shortest_in_plane_bond_and_face_shortest_repeat_degrees": 0.0, "k_mesh": [4, 2, 1], "crystals": ["CoSi is indexed in P213, with a = 4.376 Å, as DFT relaxed it. It started from the Crystallography Open Database's entry 1010036, which PET-MAD relaxed first."], "structure_relaxed_by_PET_MAD": {"cell_angstrom": [[-6.188, 0.0, 0.0], [0.0, -17.503, 0.0], [0.0, 0.0, 30.569]], "elements": ["Si", "Si", "Si", "Si", "Co", "Co", "Co", "Co", "Si", "Si", "Si", "Si", "Co", "Co", "Co", "Co", "Co", "Co", "Co", "Co", "Co", "Co", "Co", "Co", "Si", "Si", "Si", "Si", "Si", "Si", "Si", "Si", "Si", "Si", "Si", "Si", "Co", "Co", "Co", "Co", "Si", "Si", "Si", "Si", "Co", "Co", "Co", "Co", "Co", "Co", "Co", "Co", "Co", "Co", "Co", "Co", "Si", "Si", "Si", "Si", "Si", "Si", "Si", "Si", "Si", "Si", "Si", "Si", "Co", "Co", "Co", "Co", "Si", "Si", "Si", "Si", "Co", "Co", "Co", "Co", "Co", "Co", "Co", "Co", "Co", "Co", "Co", "Co", "Si", "Si", "Si", "Si", "Si", "Si", "Si", "Si", "Pb", "Pb", "Pb", "Pb", "Pb", "Pb", "Pb", "Pb", "Pb", "Pb", "Pb", "Pb", "Pb", "Pb", "Pb", "Pb", "Pb", "Pb", "Pb", "Pb", "Pb", "Pb", "Pb", "Pb", "Pb", "Pb", "Pb", "Pb", "Pb", "Pb", "Pb", "Pb", "Pb", "Pb", "Pb", "Pb", "Pb", "Pb", "Pb", "Pb"], "positions_angstrom": [[-2.959, -10.471, 5.5], [-2.959, -6.095, 5.5], [-2.959, -1.719, 5.5], [-2.959, -14.846, 5.5], [-2.418, -12.638, 6.094], [-2.418, -8.262, 6.094], [-2.418, -3.887, 6.094], [-2.418, -17.014, 6.094], [-0.535, -11.386, 6.042], [-0.535, -7.01, 6.042], [-0.535, -2.634, 6.042], [-0.535, -15.761, 6.042], [-0.067, -9.242, 6.728], [-0.067, -4.866, 6.728], [-0.067, -0.49, 6.728], [-0.067, -13.617, 6.728], [-4.607, -11.379, 6.892], [-4.607, -7.004, 6.892], [-4.607, -2.628, 6.892], [-4.607, -15.755, 6.892], [-2.205, -10.463, 7.656], [-2.205, -6.088, 7.656], [-2.205, -1.712, 7.656], [-2.205, -14.839, 7.656], [-4.101, -9.143, 7.426], [-4.101, -4.767, 7.426], [-4.101, -0.392, 7.426], [-4.101, -13.519, 7.426], [-1.541, -12.705, 8.167], [-1.541, -8.329, 8.167], [-1.541, -3.953, 8.167], [-1.541, -17.08, 8.167], [-6.16, -10.527, 8.536], [-6.16, -6.151, 8.536], [-6.16, -1.776, 8.536], [-6.16, -14.903, 8.536], [-5.522, -12.655, 9.136], [-5.522, -8.279, 9.136], [-5.522, -3.904, 9.136], [-5.522, -17.031, 9.136], [-3.682, -11.343, 9.112], [-3.682, -6.968, 9.112], [-3.682, -2.592, 9.112], [-3.682, -15.719, 9.112], [-3.094, -9.207, 9.768], [-3.094, -4.831, 9.768], [-3.094, -0.456, 9.768], [-3.094, -13.583, 9.768], [-1.537, -11.395, 10.032], [-1.537, -7.019, 10.033], [-1.532, -2.644, 10.03], [-1.534, -15.773, 10.031], [-5.307, -10.464, 10.676], [-5.303, -6.089, 10.665], [-5.296, -1.714, 10.67], [-5.3, -14.839, 10.675], [-0.968, -9.155, 10.681], [-0.958, -4.777, 10.677], [-0.956, -0.402, 10.678], [-0.958, -13.535, 10.669], [-4.658, -12.703, 11.26], [-4.668, -8.336, 11.253], [-4.659, -3.961, 11.247], [-4.654, -17.079, 11.262], [-3.107, -10.524, 11.626], [-3.086, -6.137, 11.631], [-3.09, -1.773, 11.614], [-3.092, -14.909, 11.628], [-2.43, -12.66, 12.149], [-2.45, -8.275, 12.168], [-2.426, -3.899, 12.166], [-2.428, -17.031, 12.168], [-0.543, -11.333, 12.32], [-0.56, -6.953, 12.306], [-0.541, -2.572, 12.316], [-0.529, -15.713, 12.331], [-0.048, -9.193, 12.93], [-0.014, -4.821, 12.915], [-0.007, -0.436, 12.899], [0.004, -13.574, 12.911], [-4.597, -11.416, 13.114], [-4.61, -7.035, 13.069], [-4.6, -2.675, 13.073], [-4.582, -15.803, 13.106], [-2.235, -10.456, 13.727], [-2.192, -6.05, 13.753], [-2.201, -1.695, 13.706], [-2.18, -14.823, 13.729], [-4.111, -9.164, 13.746], [-4.056, -4.806, 13.696], [-4.073, -0.466, 13.71], [-4.052, -13.569, 13.701], [-1.62, -12.64, 14.243], [-1.73, -8.264, 14.286], [-1.606, -3.866, 14.286], [-1.606, -17.047, 14.279], [-9.386, -8.372, 16.773], [-5.953, -6.487, 15.488], [-9.67, -11.632, 16.119], [-6.409, -10.236, 15.732], [-9.038, -15.387, 16.364], [-6.03, -13.993, 15.906], [-8.575, -19.09, 16.442], [-5.544, -17.246, 16.152], [-9.017, -22.598, 16.62], [-5.379, -20.588, 15.77], [-5.115, -8.612, 19.406], [-8.0, -6.794, 19.426], [-5.024, -12.103, 19.373], [-8.095, -10.327, 19.241], [-4.998, -15.577, 19.389], [-8.058, -13.757, 19.255], [-4.936, -19.077, 19.229], [-8.005, -17.247, 19.314], [-5.007, -22.568, 19.335], [-7.952, -20.781, 19.392], [-6.986, -8.527, 22.209], [-3.892, -6.776, 22.209], [-6.986, -12.027, 22.209], [-3.892, -10.277, 22.209], [-6.986, -15.528, 22.209], [-3.892, -13.778, 22.209], [-6.986, -19.028, 22.209], [-3.892, -17.278, 22.209], [-6.986, -22.529, 22.209], [-3.892, -20.779, 22.209], [-9.048, -8.527, 25.069], [-5.954, -6.776, 25.069], [-9.048, -12.027, 25.069], [-5.954, -10.277, 25.069], [-9.048, -15.528, 25.069], [-5.954, -13.778, 25.069], [-9.048, -19.028, 25.069], [-5.954, -17.278, 25.069], [-9.048, -22.529, 25.069], [-5.954, -20.779, 25.069]]}, "structure_relaxed_by_DFT": {"cell_angstrom": [[-6.188, 0.0, 0.0], [0.0, -17.503, 0.0], [0.0, 0.0, 30.569]], "elements": ["Si", "Si", "Si", "Si", "Co", "Co", "Co", "Co", "Si", "Si", "Si", "Si", "Co", "Co", "Co", "Co", "Co", "Co", "Co", "Co", "Co", "Co", "Co", "Co", "Si", "Si", "Si", "Si", "Si", "Si", "Si", "Si", "Si", "Si", "Si", "Si", "Co", "Co", "Co", "Co", "Si", "Si", "Si", "Si", "Co", "Co", "Co", "Co", "Co", "Co", "Co", "Co", "Co", "Co", "Co", "Co", "Si", "Si", "Si", "Si", "Si", "Si", "Si", "Si", "Si", "Si", "Si", "Si", "Co", "Co", "Co", "Co", "Si", "Si", "Si", "Si", "Co", "Co", "Co", "Co", "Co", "Co", "Co", "Co", "Co", "Co", "Co", "Co", "Si", "Si", "Si", "Si", "Si", "Si", "Si", "Si", "Pb", "Pb", "Pb", "Pb", "Pb", "Pb", "Pb", "Pb", "Pb", "Pb", "Pb", "Pb", "Pb", "Pb", "Pb", "Pb", "Pb", "Pb", "Pb", "Pb", "Pb", "Pb", "Pb", "Pb", "Pb", "Pb", "Pb", "Pb", "Pb", "Pb", "Pb", "Pb", "Pb", "Pb", "Pb", "Pb", "Pb", "Pb", "Pb", "Pb"], "positions_angstrom": [[-2.959, -10.471, 5.5], [-2.959, -6.095, 5.5], [-2.959, -1.719, 5.5], [-2.959, -14.846, 5.5], [-2.418, -12.638, 6.094], [-2.418, -8.262, 6.094], [-2.418, -3.887, 6.094], [-2.418, -17.014, 6.094], [-0.535, -11.386, 6.042], [-0.535, -7.01, 6.042], [-0.535, -2.634, 6.042], [-0.535, -15.761, 6.042], [-0.067, -9.242, 6.728], [-0.067, -4.866, 6.728], [-0.067, -0.49, 6.728], [-0.067, -13.617, 6.728], [-4.607, -11.379, 6.892], [-4.607, -7.004, 6.892], [-4.607, -2.628, 6.892], [-4.607, -15.755, 6.892], [-2.205, -10.463, 7.656], [-2.205, -6.088, 7.656], [-2.205, -1.712, 7.656], [-2.205, -14.839, 7.656], [-4.101, -9.143, 7.426], [-4.101, -4.767, 7.426], [-4.101, -0.392, 7.426], [-4.101, -13.519, 7.426], [-1.541, -12.705, 8.167], [-1.541, -8.329, 8.167], [-1.541, -3.953, 8.167], [-1.541, -17.08, 8.167], [-6.16, -10.527, 8.536], [-6.16, -6.151, 8.536], [-6.16, -1.776, 8.536], [-6.16, -14.903, 8.536], [-5.522, -12.655, 9.136], [-5.522, -8.279, 9.136], [-5.522, -3.904, 9.136], [-5.522, -17.031, 9.136], [-3.682, -11.343, 9.112], [-3.682, -6.968, 9.112], [-3.682, -2.592, 9.112], [-3.682, -15.719, 9.112], [-3.094, -9.207, 9.768], [-3.094, -4.831, 9.768], [-3.094, -0.456, 9.768], [-3.094, -13.583, 9.768], [-1.538, -11.39, 10.05], [-1.54, -7.013, 10.049], [-1.54, -2.638, 10.045], [-1.539, -15.764, 10.048], [-5.303, -10.468, 10.676], [-5.304, -6.089, 10.666], [-5.299, -1.712, 10.667], [-5.298, -14.841, 10.668], [-0.969, -9.154, 10.685], [-0.967, -4.774, 10.684], [-0.966, -0.399, 10.675], [-0.961, -13.531, 10.675], [-4.66, -12.709, 11.257], [-4.673, -8.332, 11.252], [-4.665, -3.958, 11.246], [-4.66, -17.079, 11.248], [-3.105, -10.529, 11.624], [-3.1, -6.143, 11.63], [-3.106, -1.769, 11.62], [-3.094, -14.906, 11.632], [-2.444, -12.669, 12.167], [-2.469, -8.284, 12.165], [-2.451, -3.894, 12.18], [-2.444, -17.033, 12.181], [-0.544, -11.332, 12.322], [-0.56, -6.956, 12.302], [-0.557, -2.566, 12.309], [-0.541, -15.704, 12.315], [-0.059, -9.186, 12.93], [-0.027, -4.813, 12.919], [-0.022, -0.433, 12.878], [-0.003, -13.573, 12.913], [-4.586, -11.435, 13.111], [-4.607, -7.056, 13.097], [-4.617, -2.682, 13.085], [-4.585, -15.82, 13.094], [-2.229, -10.464, 13.736], [-2.19, -6.04, 13.736], [-2.23, -1.681, 13.708], [-2.194, -14.826, 13.74], [-4.139, -9.19, 13.738], [-4.08, -4.814, 13.702], [-4.119, -0.455, 13.739], [-4.089, -13.588, 13.733], [-1.595, -12.655, 14.257], [-1.769, -8.251, 14.279], [-1.615, -3.858, 14.298], [-1.566, -17.051, 14.28], [-9.465, -8.312, 16.729], [-5.992, -6.535, 15.483], [-9.842, -11.526, 15.97], [-6.559, -10.193, 15.856], [-9.139, -15.349, 16.294], [-6.106, -13.937, 16.109], [-8.752, -19.013, 16.397], [-5.648, -17.225, 16.362], [-9.104, -22.576, 16.584], [-5.465, -20.561, 15.745], [-5.018, -8.587, 19.409], [-7.845, -6.823, 19.291], [-4.968, -12.096, 19.293], [-7.963, -10.314, 19.015], [-4.906, -15.517, 19.322], [-7.92, -13.757, 19.089], [-4.873, -19.004, 19.266], [-7.807, -17.266, 19.152], [-4.928, -22.486, 19.23], [-7.795, -20.83, 19.214], [-6.996, -8.544, 22.059], [-3.902, -6.794, 22.059], [-6.996, -12.044, 22.059], [-3.902, -10.294, 22.059], [-6.996, -15.545, 22.059], [-3.902, -13.795, 22.059], [-6.996, -19.046, 22.059], [-3.902, -17.295, 22.059], [-6.996, -22.546, 22.059], [-3.902, -20.796, 22.059], [-9.059, -8.544, 24.919], [-5.965, -6.794, 24.919], [-9.059, -12.044, 24.919], [-5.965, -10.294, 24.919], [-9.059, -15.545, 24.919], [-5.965, -13.795, 24.919], [-9.059, -19.046, 24.919], [-5.965, -17.295, 24.919], [-9.059, -22.546, 24.919], [-5.965, -20.796, 24.919]]}, "work_of_adhesion_is_capped": "The calculated work to part is larger than the metal's own work of cohesion, so the work of adhesion is the latter. The work to part is the interface's, and a margin of under about 0.1 J/m² doesn't settle which would break first.", "run_times": ["search of a film's placings with PET-MAD (136 atoms): 151 s on 16 vCPUs (AMD EPYC).", "r²SCAN+rVV10 relaxation of a slab, 5 runs (40 to 136 atoms): 46 to 1,127 s each on 16 vCPUs (AMD EPYC, Intel Xeon)."]}